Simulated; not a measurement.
{"formula": "Sc2Rh3Ge5", "space_group": "Cmc2_1", "property": "plasma frequency and Fermi velocity", "method": {"name": "r²SCAN", "program": "The DFT code and BoltzTraP2 26.3.1", "known_error": "In our tests on 28 metals, its plasma frequencies missed the measured ones by 13% in the median and were mostly too high, most of all in the magnets Fe and FeSn, at 1.7 and 2.6 times the measured."}, "notes": ["BoltzTraP2 interpolated the bands from 792 irreducible k-points. The sums over the Fermi surface are at 300 K, without spin–orbit coupling. The plasma frequency is Drude's, unscreened. All electrons are taken to have one mean free path λ, which isn't calculated. Correlations that make electrons heavier are left out."], "caution": "The crystal's structure or ground state is in some doubt; see the notes after the results.", "values": {"plasma_frequency_eV": 3.47, "rms_fermi_velocity_1e5_m_per_s": 4.68, "resistivity_times_mean_free_path_1e-16_ohm_m2": 20.3, "lowest_plasma_frequency_eV": 1.57, "highest_plasma_frequency_eV": 5.15, "resistivity_times_mean_free_path_along_best_axis_1e-16_ohm_m2": 9.58, "resistivity_times_mean_free_path_along_worst_axis_1e-16_ohm_m2": 79.1}, "structure": {"cell": {"a": 4.085, "b": 24.092, "c": 6.68}, "sites": [["Sc", "4a", 0, 0.0206, 0], ["Sc", "4a", 0, 0.3246, 0.0117], ["Rh", "4a", 0, 0.1058, 0.2666], ["Rh", "4a", 0, 0.2799, 0.5005], ["Rh", "4a", 0, 0.4462, 0.2174], ["Ge", "4a", 0, 0.101, 0.6352], ["Ge", "4a", 0, 0.2066, 0.2204], ["Ge", "4a", 0, 0.2084, 0.783], ["Ge", "4a", 0, 0.3849, 0.5247], ["Ge", "4a", 0, 0.4551, 0.8348]], "relaxed_in": "r²SCAN", "starting_structure": "a calculated one from the Alexandria database"}, "ground_state": {"method": "r²SCAN", "program": "dft", "energy_above_hull_meV_per_atom": 43, "magnetic_order": "none"}, "notes_on_the_results": {"notes": ["The plasma frequency is 5.15 eV along a, 2.67 along c and 1.57 along b, with a root mean square of 3.47. On their own k-mesh, these sums have 0.35 states per eV and atom at the Fermi level.", "The resistivity times λ is 9.58 × 10⁻¹⁶ Ω m² along a, 32.3 along c and 79.1 along b, with a harmonic mean of 20.3.", "The remaining notes are on the crystal's structure and ground state.", "Learned potentials relaxed some other structures of this formula and put them higher, and DFT didn't calculate them, so one may still be lower."]}, "run_times": {"this_property": ["r²SCAN single point with band energies, 7 runs (20 atoms, 144 k-points): from 23 s (bands at 62 k-points) to 2.3 min (bands at 320 k-points) on 16 vCPUs, summing to 10 min.", "BoltzTraP2, band interpolation and Boltzmann transport, 4 runs (20 atoms, 10 bands): from 3 s (62 irreducible k-points) to 6 s (307 irreducible k-points) on 4 vCPUs, summing to 18 s.", "Together these used 2.7 vCPU-hours."]}}